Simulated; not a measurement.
{"formula": "Ag2Mn2TaS6", "space_group": "C2/m", "property": "magnetic moments under pressure", "method": {"name": "r²SCAN, from cells of slightly less and more volume with the shape and atoms relaxed, at 0 K", "program": "dft", "known_error": "In our tests of r²SCAN on three strongly magnetic metals, the net moment's fall with pressure was within 12% of the measured one in two of them, but three times too small in YFe₂, and in 29 crystals whose d ln m/d ln V was 1 or more, another meta-GGA found no magnetic order in half, and typically differed by a factor of two in the rest."}, "notes": ["The values leave out spin–orbit coupling.", "The remaining notes are on the crystal's structure and ground state.", "Without a U, r²SCAN can turn an insulating sulfide or selenide with moments into a metal, as r²SCAN did GaV₄S₈ in our tests, though most such metals had no gap in HSE06 either.", "r²SCAN can give a metal moments that are too large, or that the real one lacks, and can choose the wrong order."], "caution": "The crystal's structure or ground state is in some doubt; see the notes after the results.", "values": {"log_moment_slope_with_log_volume": null, "hydrostatic_bulk_modulus_GPa": null}, "structure": {"cell": {"a": 6.096, "b": 10.922, "c": 6.33, "beta": 89.91}, "sites": [["Ag", "4g", 0, 0.3354, 0], ["Mn", "4h", 0, 0.3336, 0.5], ["Ta", "2c", 0, 0, 0.5], ["S", "4i", 0.3195, 0, 0.7256], ["S", "8j", 0.1692, 0.1616, 0.2811]], "relaxed_in": "r²SCAN", "starting_structure": "a calculated one from the Alexandria database"}, "ground_state": {"method": "r²SCAN", "program": "dft", "energy_above_hull_meV_per_atom": 61, "magnetic_order": "antiferromagnetic"}, "notes_on_the_results": {"notes": ["Under pressure the stress doesn't follow the strain smoothly, as happens near a transition, so the numbers that follow may be far off, and don't count as results. With 2% less and more volume (steps of 0.02 in ln V), and the shape and atoms relaxed, in the same magnetic order, the pressure changes by +1.62 and −0.80 GPa, which is a bulk modulus of 60.6 GPa. Each 1% of volume changes a by 0.10%, b by 0.40% and c by 0.50%, and the angles too. The integral of the spin density's size, which is 0.83 μB per atom, changes by −0.48% when squeezed and by +0.43% when stretched, so d ln m/d ln V is 0.23.", "The remaining notes are on the crystal's structure and ground state.", "The crystal's relaxation moved far from the starting structure."]}, "run_times": {"this_property": ["r²SCAN relaxation in a fixed cell, 9 runs (22 atoms, 256 k-points, spin-polarised): from 2.0 min (3 steps) to 4.5 min (6 steps) on 16 vCPUs (Intel Xeon), summing to 27 min."]}}